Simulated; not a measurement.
{"series": "surface segregation, as the face changes (dopant: Al; its sublattice: cation sites; crystal: GaN; cover: H)", "what_changes": "the face", "about": "These values are gathered from the members' own records, and the series may have further members that aren't given here. A pair of members is compared in the methods that have both. The methods disagree on it if two put it in opposite orders, each by more than any stated margin, and it's otherwise too close to tell if one is within that margin. Signs are counted likewise. A percentage is null where the mean size is within the margin. Agreement between methods doesn't show that they're right.", "quantities": [{"quantity": "the segregation energy from a deep layer to the lowest site in the outermost layer of the atoms that it replaces, with any cover left in place, in eV", "methods_and_checks": ["Plane-wave PAW DFT on slabs in the DFT code, with no zero-point terms. The structures were relaxed with r²SCAN+rVV10, and any other method is a single point on those. This sort of step missed our check against measurements. Against 6 measured segregation enthalpies on Si(001) and Ge(001), r²SCAN+rVV10 was off by 0.29 eV on average (53% of their mean size), and too low in 4. On the same structures the error was 0.30 eV (53%) in HSE06-D3(BJ), 0.26 eV (47%) in rev-vdW-DF2, 0.28 eV (51%) in RPBE. Of 9 differences over 0.3 eV between those cases, r²SCAN+rVV10 had the right sign in 8, and was off by 0.39 eV (72%) on average. The references are all one laboratory's, from growth that may not have reached equilibrium, and no compound was checked. RPBE has no dispersion term, so can put a state that dispersion binds, as it does a large adsorbed molecule, far too high. The methods' agreement is therefore also counted without it. "], "members": [{"member": "(000-1), with one top atom in four uncovered", "r²SCAN+rVV10": -0.03, "HSE06-D3(BJ)": 0.0, "rev-vdW-DF2": -0.01, "RPBE": 0.0, "ωB97M-V": -0.02}, {"member": "(0001), with one top atom in four uncovered", "r²SCAN+rVV10": 0.33, "HSE06-D3(BJ)": 0.34, "rev-vdW-DF2": 0.36, "RPBE": 0.39, "ωB97M-V": 0.31}, {"member": "(0001)-2×2 with N adatoms", "r²SCAN+rVV10": 0.2, "HSE06-D3(BJ)": 0.22, "rev-vdW-DF2": 0.22, "RPBE": 0.24, "ωB97M-V": 0.2}], "agreement": {"margin": 0.03, "all methods but RPBE": {"on_each_member's_sign": {"agree": 2, "disagree": 0, "too_close_to_tell": 1}, "on_each_pair's_order": {"agree": 3, "disagree": 0}}, "all methods": {"on_each_member's_sign": {"agree": 2, "disagree": 0, "too_close_to_tell": 1}, "on_each_pair's_order": {"agree": 3, "disagree": 0}}, "HSE06-D3(BJ) against r²SCAN+rVV10": {"on_each_member's_sign": {"agree": 2, "disagree": 0, "too_close_to_tell": 1}, "on_each_pair's_order": {"agree": 3, "disagree": 0}, "mean_difference": 0.02, "mean_absolute_difference_as_percent_of_the_mean_size": 10.7, "mean_absolute_difference_in_changes_between_members_as_percent_of_their_mean_size": 5.6}, "rev-vdW-DF2 against r²SCAN+rVV10": {"on_each_member's_sign": {"agree": 2, "disagree": 0, "too_close_to_tell": 1}, "on_each_pair's_order": {"agree": 3, "disagree": 0}, "mean_difference": 0.0233, "mean_absolute_difference_as_percent_of_the_mean_size": 12.5, "mean_absolute_difference_in_changes_between_members_as_percent_of_their_mean_size": 2.8}, "ωB97M-V against r²SCAN+rVV10": {"on_each_member's_sign": {"agree": 2, "disagree": 0, "too_close_to_tell": 1}, "on_each_pair's_order": {"agree": 3, "disagree": 0}, "mean_difference": -0.00333, "mean_absolute_difference_as_percent_of_the_mean_size": 5.4, "mean_absolute_difference_in_changes_between_members_as_percent_of_their_mean_size": 8.3}, "RPBE against r²SCAN+rVV10": {"on_each_member's_sign": {"agree": 2, "disagree": 0, "too_close_to_tell": 1}, "on_each_pair's_order": {"agree": 3, "disagree": 0}, "mean_difference": 0.0433, "mean_absolute_difference_as_percent_of_the_mean_size": 23.2, "mean_absolute_difference_in_changes_between_members_as_percent_of_their_mean_size": 8.3}}}, {"quantity": "the segregation energy from a deep layer to the lowest site in the second outermost layer of the atoms that it replaces, with any cover left in place, in eV", "methods_and_checks": ["Plane-wave PAW DFT on slabs in the DFT code, with no zero-point terms. The structures were relaxed with r²SCAN+rVV10, and any other method is a single point on those. This sort of step missed our check against measurements. Against 6 measured segregation enthalpies on Si(001) and Ge(001), r²SCAN+rVV10 was off by 0.29 eV on average (53% of their mean size), and too low in 4. On the same structures the error was 0.30 eV (53%) in HSE06-D3(BJ), 0.26 eV (47%) in rev-vdW-DF2, 0.28 eV (51%) in RPBE. Of 9 differences over 0.3 eV between those cases, r²SCAN+rVV10 had the right sign in 8, and was off by 0.39 eV (72%) on average. The references are all one laboratory's, from growth that may not have reached equilibrium, and no compound was checked. RPBE has no dispersion term, so can put a state that dispersion binds, as it does a large adsorbed molecule, far too high. The methods' agreement is therefore also counted without it. "], "members": [{"member": "(000-1), with one top atom in four uncovered", "r²SCAN+rVV10": 0.0, "HSE06-D3(BJ)": 0.0, "rev-vdW-DF2": 0.0, "RPBE": 0.0, "ωB97M-V": 0.0}, {"member": "(0001), with one top atom in four uncovered", "r²SCAN+rVV10": 0.01, "HSE06-D3(BJ)": 0.0, "rev-vdW-DF2": 0.01, "RPBE": 0.0, "ωB97M-V": 0.0}, {"member": "(0001)-2×2 with N adatoms", "r²SCAN+rVV10": -0.02, "HSE06-D3(BJ)": -0.02, "rev-vdW-DF2": -0.02, "RPBE": -0.02, "ωB97M-V": -0.02}], "agreement": {"margin": 0.03, "all methods but RPBE": {"on_each_member's_sign": {"agree": 0, "disagree": 0, "too_close_to_tell": 3}, "on_each_pair's_order": {"agree": 0, "disagree": 0, "too_close_to_tell": 3}}, "all methods": {"on_each_member's_sign": {"agree": 0, "disagree": 0, "too_close_to_tell": 3}, "on_each_pair's_order": {"agree": 0, "disagree": 0, "too_close_to_tell": 3}}, "HSE06-D3(BJ) against r²SCAN+rVV10": {"on_each_member's_sign": {"agree": 0, "disagree": 0, "too_close_to_tell": 3}, "on_each_pair's_order": {"agree": 0, "disagree": 0, "too_close_to_tell": 3}, "mean_difference": -0.00333, "mean_absolute_difference_as_percent_of_the_mean_size": null, "mean_absolute_difference_in_changes_between_members_as_percent_of_their_mean_size": null}, "rev-vdW-DF2 against r²SCAN+rVV10": {"on_each_member's_sign": {"agree": 0, "disagree": 0, "too_close_to_tell": 3}, "on_each_pair's_order": {"agree": 0, "disagree": 0, "too_close_to_tell": 3}, "mean_difference": 0.0, "mean_absolute_difference_as_percent_of_the_mean_size": null, "mean_absolute_difference_in_changes_between_members_as_percent_of_their_mean_size": null}, "ωB97M-V against r²SCAN+rVV10": {"on_each_member's_sign": {"agree": 0, "disagree": 0, "too_close_to_tell": 3}, "on_each_pair's_order": {"agree": 0, "disagree": 0, "too_close_to_tell": 3}, "mean_difference": -0.00333, "mean_absolute_difference_as_percent_of_the_mean_size": null, "mean_absolute_difference_in_changes_between_members_as_percent_of_their_mean_size": null}, "RPBE against r²SCAN+rVV10": {"on_each_member's_sign": {"agree": 0, "disagree": 0, "too_close_to_tell": 3}, "on_each_pair's_order": {"agree": 0, "disagree": 0, "too_close_to_tell": 3}, "mean_difference": -0.00333, "mean_absolute_difference_as_percent_of_the_mean_size": null, "mean_absolute_difference_in_changes_between_members_as_percent_of_their_mean_size": null}}}]}